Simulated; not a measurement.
{"formula": "RhIr2Ga4", "space_group": "I4/mmm", "property": "optical response and colour of a metal", "method": {"name": "r²SCAN", "program": "dft", "known_error": "In our tests on 21 metals, its reflectance near 633 nm missed the measured one by 4 percentage points in the median, but by 19 to 28 in copper, TiN and AuAl₂, and in an earlier test by 38 in VN."}, "notes": ["The spectrum is that of independent particles, without local fields or spin–orbit coupling. The free electrons' damping isn't calculated, but taken as 0.1 eV. The transitions between bands are smeared by 0.1 eV, and their lifetimes, which would smooth peaks and dips, are left out.", "A reflectance is a flat surface's at normal incidence, and the colour is that of its mirror reflection in daylight. They and ε are means over polarisations. The film is free-standing and has that mean ε, and the sunlight is AM1.5G. The sphere is far smaller than the wavelength, and a value for a range is a mean over photon energy. The dip is the lowest clear local minimum from 390 to 750 nm, and its place is only rough.", "The lowest plasmon is taken as the first energy at which ε₁ rises through zero with an ε₂ under 2, or under 5 if that zero is sharp. The strongest peak of energy loss can lie far higher. Over 8 eV ε₁ often grazes zero, so the plasmon can be many eV wide, and another zero could have counted. Its energy hasn't been tested against measurement."], "values": {"unscreened_plasma_energy_of_free_electrons_eV": 4.87, "least_unscreened_plasma_energy_over_polarisations_eV": 4.19, "polarisation_of_plasmon_and_onset": "across c", "lowest_plasmon_eV": 19.94, "interband_onset_eV": null, "reflectance_percent": {"450 nm": 55, "550 nm": 53, "633 nm": 50, "650 nm": 49}, "permittivity_at_633_nm": {"ε1": 1.9, "ε2": 18}, "dip_in_reflectance": {"wavelength_nm": 710, "reflectance_percent": 44}, "interband_ε2": {"0.5 eV": 53, "0.75 eV": 63, "1 eV": 52, "1.25 eV": 18, "1.5 eV": 11, "2 eV": 18, "3 eV": 9.8, "5 eV": 5.9}, "colour_CIELAB": {"L*": 78, "a*": -3, "b*": -2, "C*": 3}, "sunlight_absorbed_by_an_opaque_piece_percent": 39, "daylight_through_a_10_nm_film_percent": 24, "width_of_hyperbolic_range_eV": 0.0, "absorption_of_a_small_sphere_in_water_um2_per_um3": {"400 to 700 nm": 18, "700 to 1350 nm": 7.1}, "mean_interband_ε2_from_800_to_2500_nm": 40}, "structure": {"cell": {"a": 6.043, "c": 5.816}, "sites": [["Rh", "2a", 0, 0, 0], ["Ir", "4c", 0, 0.5, 0], ["Ga", "8f", 0.25, 0.25, 0.25]], "relaxed_in": "r²SCAN", "starting_structure": "a calculated one from the Alexandria database"}, "ground_state": {"method": "r²SCAN", "program": "dft", "energy_above_hull_meV_per_atom": 103, "magnetic_order": "none"}, "notes_on_the_results": {"notes": ["The free electrons' plasma energy is 4.87 eV (5.2 across c and 4.2 along c). The plasmon is given for light polarised across c, where the crystal conducts best. That polarisation's ε₁ first rises through zero at 1.64 eV, but with an ε₂ of 12 that is too damped to count as a plasmon. The lowest zero that is sharp, or has little loss, is the plasmon at 19.94 eV.", "Up to 8 eV, the mean ε₂ of the transitions between bands has local peaks of 72 at 0.8 eV, 19 at 2.3 eV and 13 at 6.2 eV. For light polarised across c, the ε₂ of the transitions between bands is already over 1 at 0.3 eV, the lowest energy that is looked at, so no onset is given. A clear window, in which it stays under 1 just above the plasmon, is looked for only where the plasmon lies under 5 eV.", "At 633 nm, by axis, ε is −0.29 + 20i across c and 6.3 + 14i along c. Depending on the polarisation, it reflects 54% across c and 43% along c, a contrast of 12 points by the unrounded values.", "Between 0.5 and 5 eV, a small sphere of it in water absorbs with its most prominent peak at 3.80 eV, where its cross-section for each volume is 49 μm² per μm³ and ε is −0.34 + 5.7i for the polarisation that absorbs most. The sphere's plasmon needs ε₁ near −3.5 and a small ε₂.", "From 1.95 eV to 2.37 eV, ε₁ is negative for one polarisation and positive for another, and that is the widest of several such stretches. But to count as hyperbolic it has to be larger in size than ε₂ in both, and no such range is 0.05 eV wide. Within that stretch it comes nearest at 2.31 eV, where ε is −2.3 + 19i across c and 2.7 + 21i along c."]}, "run_times": {"this_property": ["r²SCAN single point with independent-particle optics (7 atoms, 576 k-points, 288-point k-mesh for the optics, 102 bands, k·p interpolation between the k-points): 69 s on 4 vCPUs (Intel Xeon)."]}}